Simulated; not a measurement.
{"series": "On amorphous GaF₃, a reagent hands one Cl to one Ga atom, and leaves with one of the surface's halogen atoms", "what_changes": "the reagent", "about": "These values are gathered from the members' own records, and the series may have further members that aren't given here. A pair of members is compared in the methods that have both. The methods disagree on it if two put it in opposite orders, each by more than any stated margin, and it's otherwise too close to tell if one is within that margin. Signs are counted likewise. A percentage is null where the mean size is within the margin. Agreement between methods doesn't show that they're right.", "quantities": [{"quantity": "the barrier from the lowest earlier minimum on the surface to the saddle, in eV", "methods_and_checks": ["A model of a step in thermal atomic layer etching. Materials and reagents are varied systematically, so this pair needn't be a known or workable etch. A star marks what is bound to the surface. Each gas is the one written molecule, though some would condense or form dimers, as those of Al and Ga do strongly. Plane-wave PAW DFT on slabs in the DFT code, with no zero-point terms. A learned potential proposed the structures, r²SCAN+rVV10 converged them, and any other method is a single point on those. This sort missed our check against the temperatures at which chlorosilanes begin to exchange Cl for F on fluoride powders, which tests only an order. Over 14 cases, the path's highest point over the free reagent in r²SCAN+rVV10 put 16 of 22 like pairs (73%) in the measured order, where the mark was 75% and chance gives 50%. No other reagent or sort of surface was tested. Si(CH₃)₄, which doesn't react, lay above SiCl₄ on 5 of the 5 fluorides that have both values, where the mark was 5 of 6. No single step's measured barrier was found. RPBE has no dispersion term, so can put a state that dispersion binds, as it does a large adsorbed molecule, far too high. The methods' agreement is therefore also counted without it. A search with twice the effort and another seed led DFT to a highest saddle or a product over 0.1 eV lower in 8 of 28 repeated cases (by up to 1.19 eV), and to another sort of outcome in 3. On bare oxides alone, it found a lower one in 4 of 7. "], "members": [{"member": "SiCl₂(CH₃)₂", "note": "F* + SiCl₂(CH₃)₂ → Cl* + SiFCl(CH₃)₂. Si goes to a terminal F of the same Ga atom. Its own record lists a doubt.", "r²SCAN+rVV10": 0.34, "HSE06-D3(BJ)": 0.31, "rev-vdW-DF2": 0.3, "RPBE": 0.36, "ωB97M-V": 0.3}, {"member": "SiCl₄", "note": "F* + SiCl₄ → Cl* + SiFCl₃. Si goes to a terminal F of the same Ga atom. Its own record lists a doubt.", "r²SCAN+rVV10": 0.38, "HSE06-D3(BJ)": 0.53, "rev-vdW-DF2": 0.42, "ωB97M-V": 0.42}, {"member": "SiHCl(CH₃)₂", "note": "F* + SiHCl(CH₃)₂ → Cl* + SiHF(CH₃)₂. Si goes to a terminal F of the same Ga atom. Its own record lists a doubt.", "r²SCAN+rVV10": 0.27, "HSE06-D3(BJ)": 0.26, "rev-vdW-DF2": 0.25, "RPBE": 0.42, "ωB97M-V": 0.25}, {"member": "TiCl₄", "note": "F* + TiCl₄ → Cl* + TiFCl₃. Ti goes to a terminal F of the same Ga atom. The Ti–F bond is already made at the path's start, and its forming may have a barrier. In r²SCAN+rVV10 this path's own products lie 0.6 eV above the saddle. Its path's highest saddle is another motion's."}]}, {"quantity": "the largest rise on the whole way from the reactants to the products, any desorption included, in eV", "methods_and_checks": ["A model of a step in thermal atomic layer etching. Materials and reagents are varied systematically, so this pair needn't be a known or workable etch. A star marks what is bound to the surface. Each gas is the one written molecule, though some would condense or form dimers, as those of Al and Ga do strongly. Plane-wave PAW DFT on slabs in the DFT code, with no zero-point terms. A learned potential proposed the structures, r²SCAN+rVV10 converged them, and any other method is a single point on those. This sort missed our check against the temperatures at which chlorosilanes begin to exchange Cl for F on fluoride powders, which tests only an order. Over 14 cases, the path's highest point over the free reagent in r²SCAN+rVV10 put 16 of 22 like pairs (73%) in the measured order, where the mark was 75% and chance gives 50%. No other reagent or sort of surface was tested. Si(CH₃)₄, which doesn't react, lay above SiCl₄ on 5 of the 5 fluorides that have both values, where the mark was 5 of 6. No single step's measured barrier was found. RPBE has no dispersion term, so can put a state that dispersion binds, as it does a large adsorbed molecule, far too high. The methods' agreement is therefore also counted without it. A search with twice the effort and another seed led DFT to a highest saddle or a product over 0.1 eV lower in 8 of 28 repeated cases (by up to 1.19 eV), and to another sort of outcome in 3. On bare oxides alone, it found a lower one in 4 of 7. "], "members": [{"member": "SiCl₂(CH₃)₂", "note": "F* + SiCl₂(CH₃)₂ → Cl* + SiFCl(CH₃)₂. Si goes to a terminal F of the same Ga atom. In r²SCAN+rVV10 it is the leaving molecule's desorption (with any later settling of the surface), after the exchange, from the most strongly bound state that a separate search found, into which no path was calculated. Along the path alone it's 0.41 eV. Its own record lists a doubt.", "r²SCAN+rVV10": 0.63, "HSE06-D3(BJ)": 0.59, "rev-vdW-DF2": 0.45, "RPBE": 0.6, "ωB97M-V": 0.61}, {"member": "SiCl₄", "note": "F* + SiCl₄ → Cl* + SiFCl₃. Si goes to a terminal F of the same Ga atom. Its own record lists a doubt. ", "HSE06-D3(BJ)": 0.53, "rev-vdW-DF2": 0.42, "RPBE": 0.73, "ωB97M-V": 0.43}, {"member": "SiHCl(CH₃)₂", "note": "F* + SiHCl(CH₃)₂ → Cl* + SiHF(CH₃)₂. Si goes to a terminal F of the same Ga atom. In r²SCAN+rVV10 it is the leaving molecule's desorption (with any later settling of the surface), after the exchange, from the most strongly bound state that a separate search found, into which no path was calculated. Along the path alone it's 0.56 eV. Its own record lists a doubt.", "r²SCAN+rVV10": 0.67, "HSE06-D3(BJ)": 0.61, "rev-vdW-DF2": 0.48, "RPBE": 0.5, "ωB97M-V": 0.64}, {"member": "TiCl₄", "note": "F* + TiCl₄ → Cl* + TiFCl₃. Ti goes to a terminal F of the same Ga atom. The Ti–F bond is already made at the path's start, and its forming may have a barrier. In r²SCAN+rVV10 this path's own products lie 0.6 eV above the saddle. Its path's highest saddle is another motion's. In r²SCAN+rVV10 it is the leaving molecule's desorption (with any later settling of the surface), after the exchange, from the most strongly bound state that a separate search found, into which no path was calculated. Along the path alone it's 0.87 eV. Its own record lists a doubt.", "r²SCAN+rVV10": 1.78, "HSE06-D3(BJ)": 1.55, "rev-vdW-DF2": 1.32, "RPBE": 0.23, "ωB97M-V": 1.68}]}, {"quantity": "the saddle's energy from the gas, in eV", "methods_and_checks": ["A model of a step in thermal atomic layer etching. Materials and reagents are varied systematically, so this pair needn't be a known or workable etch. A star marks what is bound to the surface. Each gas is the one written molecule, though some would condense or form dimers, as those of Al and Ga do strongly. Plane-wave PAW DFT on slabs in the DFT code, with no zero-point terms. A learned potential proposed the structures, r²SCAN+rVV10 converged them, and any other method is a single point on those. This sort missed our check against the temperatures at which chlorosilanes begin to exchange Cl for F on fluoride powders, which tests only an order. Over 14 cases, the path's highest point over the free reagent in r²SCAN+rVV10 put 16 of 22 like pairs (73%) in the measured order, where the mark was 75% and chance gives 50%. No other reagent or sort of surface was tested. Si(CH₃)₄, which doesn't react, lay above SiCl₄ on 5 of the 5 fluorides that have both values, where the mark was 5 of 6. No single step's measured barrier was found. RPBE has no dispersion term, so can put a state that dispersion binds, as it does a large adsorbed molecule, far too high. The methods' agreement is therefore also counted without it. A search with twice the effort and another seed led DFT to a highest saddle or a product over 0.1 eV lower in 8 of 28 repeated cases (by up to 1.19 eV), and to another sort of outcome in 3. On bare oxides alone, it found a lower one in 4 of 7. "], "members": [{"member": "SiCl₂(CH₃)₂", "note": "F* + SiCl₂(CH₃)₂ → Cl* + SiFCl(CH₃)₂. Si goes to a terminal F of the same Ga atom. Its own record lists a doubt.", "r²SCAN+rVV10": -0.33, "HSE06-D3(BJ)": -0.25, "rev-vdW-DF2": -0.24, "RPBE": 0.6, "ωB97M-V": -0.31}, {"member": "SiCl₄", "note": "F* + SiCl₄ → Cl* + SiFCl₃. Si goes to a terminal F of the same Ga atom. Its own record lists a doubt.", "r²SCAN+rVV10": -0.14, "HSE06-D3(BJ)": -0.05, "rev-vdW-DF2": -0.01, "RPBE": 0.73, "ωB97M-V": -0.1}, {"member": "SiHCl(CH₃)₂", "note": "F* + SiHCl(CH₃)₂ → Cl* + SiHF(CH₃)₂. Si goes to a terminal F of the same Ga atom. Its own record lists a doubt.", "r²SCAN+rVV10": -0.38, "HSE06-D3(BJ)": -0.29, "rev-vdW-DF2": -0.28, "RPBE": 0.5, "ωB97M-V": -0.35}, {"member": "TiCl₄", "note": "F* + TiCl₄ → Cl* + TiFCl₃. Ti goes to a terminal F of the same Ga atom. The Ti–F bond is already made at the path's start, and its forming may have a barrier. In r²SCAN+rVV10 this path's own products lie 0.6 eV above the saddle. Its path's highest saddle is another motion's."}], "agreement": {"margin": 0.03, "all methods but RPBE": {"on_each_member's_sign": {"agree": 2, "disagree": 0, "too_close_to_tell": 1}, "on_each_pair's_order": {"agree": 3, "disagree": 0}}, "all methods": {"on_each_member's_sign": {"agree": 0, "disagree": 3}, "on_each_pair's_order": {"agree": 3, "disagree": 0}}, "HSE06-D3(BJ) against r²SCAN+rVV10": {"on_each_member's_sign": {"agree": 3, "disagree": 0}, "on_each_pair's_order": {"agree": 3, "disagree": 0}, "mean_difference": 0.0867, "mean_absolute_difference_as_percent_of_the_mean_size": 30.6, "mean_absolute_difference_in_changes_between_members_as_percent_of_their_mean_size": 4.2}, "rev-vdW-DF2 against r²SCAN+rVV10": {"on_each_member's_sign": {"agree": 2, "disagree": 0, "too_close_to_tell": 1}, "on_each_pair's_order": {"agree": 3, "disagree": 0}, "mean_difference": 0.107, "mean_absolute_difference_as_percent_of_the_mean_size": 37.6, "mean_absolute_difference_in_changes_between_members_as_percent_of_their_mean_size": 16.7}, "ωB97M-V against r²SCAN+rVV10": {"on_each_member's_sign": {"agree": 3, "disagree": 0}, "on_each_pair's_order": {"agree": 3, "disagree": 0}, "mean_difference": 0.03, "mean_absolute_difference_as_percent_of_the_mean_size": 10.6, "mean_absolute_difference_in_changes_between_members_as_percent_of_their_mean_size": 8.3}, "RPBE against r²SCAN+rVV10": {"on_each_member's_sign": {"agree": 0, "disagree": 3}, "on_each_pair's_order": {"agree": 3, "disagree": 0}, "mean_difference": 0.893, "mean_absolute_difference_as_percent_of_the_mean_size": 315.3, "mean_absolute_difference_in_changes_between_members_as_percent_of_their_mean_size": 25.0}}}, {"quantity": "the adsorption energy, in eV", "methods_and_checks": ["A model of a step in thermal atomic layer etching. Materials and reagents are varied systematically, so this pair needn't be a known or workable etch. A star marks what is bound to the surface. Each gas is the one written molecule, though some would condense or form dimers, as those of Al and Ga do strongly. Plane-wave PAW DFT on slabs in the DFT code, with no zero-point terms. A learned potential proposed the structures, r²SCAN+rVV10 converged them, and any other method is a single point on those. This sort missed our check against the temperatures at which chlorosilanes begin to exchange Cl for F on fluoride powders, which tests only an order. Over 14 cases, the path's highest point over the free reagent in r²SCAN+rVV10 put 16 of 22 like pairs (73%) in the measured order, where the mark was 75% and chance gives 50%. No other reagent or sort of surface was tested. Si(CH₃)₄, which doesn't react, lay above SiCl₄ on 5 of the 5 fluorides that have both values, where the mark was 5 of 6. No single step's measured barrier was found. RPBE has no dispersion term, so can put a state that dispersion binds, as it does a large adsorbed molecule, far too high. The methods' agreement is therefore also counted without it. A search with twice the effort and another seed led DFT to a highest saddle or a product over 0.1 eV lower in 8 of 28 repeated cases (by up to 1.19 eV), and to another sort of outcome in 3. On bare oxides alone, it found a lower one in 4 of 7. "], "members": [{"member": "SiCl₂(CH₃)₂", "note": "F* + SiCl₂(CH₃)₂ → Cl* + SiFCl(CH₃)₂. Its own record lists a doubt.", "r²SCAN+rVV10": -0.67, "HSE06-D3(BJ)": -0.56, "rev-vdW-DF2": -0.54, "RPBE": 0.24, "ωB97M-V": -0.61}, {"member": "SiCl₄", "note": "F* + SiCl₄ → Cl* + SiFCl₃. Its own record lists a doubt.", "r²SCAN+rVV10": -0.52, "HSE06-D3(BJ)": -0.58, "rev-vdW-DF2": -0.43, "RPBE": 0.3, "ωB97M-V": -0.52}, {"member": "SiHCl(CH₃)₂", "note": "F* + SiHCl(CH₃)₂ → Cl* + SiHF(CH₃)₂. Its own record lists a doubt.", "r²SCAN+rVV10": -0.65, "HSE06-D3(BJ)": -0.55, "rev-vdW-DF2": -0.53, "RPBE": 0.08, "ωB97M-V": -0.6}, {"member": "TiCl₄", "note": "F* + TiCl₄ → Cl* + TiFCl₃. The gas is bound as an adduct, by its Ti to the surface's F. A ligand has all but passed to the surface. Its own record lists a doubt.", "r²SCAN+rVV10": -1.44, "HSE06-D3(BJ)": -1.26, "rev-vdW-DF2": -1.05, "RPBE": 0.23, "ωB97M-V": -1.39}], "agreement": {"margin": 0.03, "all methods but RPBE": {"on_each_member's_sign": {"agree": 4, "disagree": 0}, "on_each_pair's_order": {"agree": 3, "disagree": 0, "too_close_to_tell": 3}}, "all methods": {"on_each_member's_sign": {"agree": 0, "disagree": 4}, "on_each_pair's_order": {"agree": 1, "disagree": 1, "too_close_to_tell": 4}}, "HSE06-D3(BJ) against r²SCAN+rVV10": {"on_each_member's_sign": {"agree": 4, "disagree": 0}, "on_each_pair's_order": {"agree": 3, "disagree": 0, "too_close_to_tell": 3}, "mean_difference": 0.0825, "mean_absolute_difference_as_percent_of_the_mean_size": 13.7, "mean_absolute_difference_in_changes_between_members_as_percent_of_their_mean_size": 26.3}, "rev-vdW-DF2 against r²SCAN+rVV10": {"on_each_member's_sign": {"agree": 4, "disagree": 0}, "on_each_pair's_order": {"agree": 5, "disagree": 0, "too_close_to_tell": 1}, "mean_difference": 0.182, "mean_absolute_difference_as_percent_of_the_mean_size": 22.3, "mean_absolute_difference_in_changes_between_members_as_percent_of_their_mean_size": 32.7}, "ωB97M-V against r²SCAN+rVV10": {"on_each_member's_sign": {"agree": 4, "disagree": 0}, "on_each_pair's_order": {"agree": 5, "disagree": 0, "too_close_to_tell": 1}, "mean_difference": 0.04, "mean_absolute_difference_as_percent_of_the_mean_size": 4.9, "mean_absolute_difference_in_changes_between_members_as_percent_of_their_mean_size": 6.5}, "RPBE against r²SCAN+rVV10": {"on_each_member's_sign": {"agree": 0, "disagree": 4}, "on_each_pair's_order": {"agree": 3, "disagree": 1, "too_close_to_tell": 2}, "mean_difference": 1.03, "mean_absolute_difference_as_percent_of_the_mean_size": 125.9, "mean_absolute_difference_in_changes_between_members_as_percent_of_their_mean_size": 104.7}}}, {"quantity": "the reaction energy, in eV", "methods_and_checks": ["A model of a step in thermal atomic layer etching. Materials and reagents are varied systematically, so this pair needn't be a known or workable etch. A star marks what is bound to the surface. Each gas is the one written molecule, though some would condense or form dimers, as those of Al and Ga do strongly. Plane-wave PAW DFT on slabs in the DFT code, with no zero-point terms. A learned potential proposed the structures, r²SCAN+rVV10 converged them, and any other method is a single point on those. This sort missed our check against the temperatures at which chlorosilanes begin to exchange Cl for F on fluoride powders, which tests only an order. Over 14 cases, the path's highest point over the free reagent in r²SCAN+rVV10 put 16 of 22 like pairs (73%) in the measured order, where the mark was 75% and chance gives 50%. No other reagent or sort of surface was tested. Si(CH₃)₄, which doesn't react, lay above SiCl₄ on 5 of the 5 fluorides that have both values, where the mark was 5 of 6. No single step's measured barrier was found. RPBE has no dispersion term, so can put a state that dispersion binds, as it does a large adsorbed molecule, far too high. The methods' agreement is therefore also counted without it. A search with twice the effort and another seed led DFT to a highest saddle or a product over 0.1 eV lower in 8 of 28 repeated cases (by up to 1.19 eV), and to another sort of outcome in 3. On bare oxides alone, it found a lower one in 4 of 7. "], "members": [{"member": "SiCl₂(CH₃)₂", "note": "F* + SiCl₂(CH₃)₂ → Cl* + SiFCl(CH₃)₂. Its own record lists a doubt.", "r²SCAN+rVV10": -0.83, "HSE06-D3(BJ)": -0.83, "rev-vdW-DF2": -0.81, "RPBE": -0.74, "ωB97M-V": -0.86}, {"member": "SiCl₄", "note": "F* + SiCl₄ → Cl* + SiFCl₃. Its own record lists a doubt.", "r²SCAN+rVV10": -0.9, "HSE06-D3(BJ)": -0.89, "rev-vdW-DF2": -0.86, "RPBE": -0.79, "ωB97M-V": -0.92}, {"member": "SiHCl(CH₃)₂", "note": "F* + SiHCl(CH₃)₂ → Cl* + SiHF(CH₃)₂. Its own record lists a doubt.", "r²SCAN+rVV10": -0.75, "HSE06-D3(BJ)": -0.75, "rev-vdW-DF2": -0.74, "RPBE": -0.66, "ωB97M-V": -0.78}, {"member": "TiCl₄", "note": "F* + TiCl₄ → Cl* + TiFCl₃. Its own record lists a doubt.", "r²SCAN+rVV10": -0.57, "HSE06-D3(BJ)": -0.6, "rev-vdW-DF2": -0.59, "RPBE": -0.58, "ωB97M-V": -0.64}], "agreement": {"margin": 0.03, "all methods but RPBE": {"on_each_member's_sign": {"agree": 4, "disagree": 0}, "on_each_pair's_order": {"agree": 6, "disagree": 0}}, "all methods": {"on_each_member's_sign": {"agree": 4, "disagree": 0}, "on_each_pair's_order": {"agree": 6, "disagree": 0}}, "HSE06-D3(BJ) against r²SCAN+rVV10": {"on_each_member's_sign": {"agree": 4, "disagree": 0}, "on_each_pair's_order": {"agree": 6, "disagree": 0}, "mean_difference": -0.005, "mean_absolute_difference_as_percent_of_the_mean_size": 1.3, "mean_absolute_difference_in_changes_between_members_as_percent_of_their_mean_size": 11.2}, "rev-vdW-DF2 against r²SCAN+rVV10": {"on_each_member's_sign": {"agree": 4, "disagree": 0}, "on_each_pair's_order": {"agree": 6, "disagree": 0}, "mean_difference": 0.0125, "mean_absolute_difference_as_percent_of_the_mean_size": 3.0, "mean_absolute_difference_in_changes_between_members_as_percent_of_their_mean_size": 17.8}, "ωB97M-V against r²SCAN+rVV10": {"on_each_member's_sign": {"agree": 4, "disagree": 0}, "on_each_pair's_order": {"agree": 6, "disagree": 0}, "mean_difference": -0.0375, "mean_absolute_difference_as_percent_of_the_mean_size": 4.9, "mean_absolute_difference_in_changes_between_members_as_percent_of_their_mean_size": 14.0}, "RPBE against r²SCAN+rVV10": {"on_each_member's_sign": {"agree": 4, "disagree": 0}, "on_each_pair's_order": {"agree": 6, "disagree": 0}, "mean_difference": 0.07, "mean_absolute_difference_as_percent_of_the_mean_size": 9.8, "mean_absolute_difference_in_changes_between_members_as_percent_of_their_mean_size": 33.6}}}]}